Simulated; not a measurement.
{"formula": "Cu4SnSb", "space_group": "F-43m", "property": "orbital make-up of the electronic states", "method": {"name": "r²SCAN, with Löwdin's projections of the states", "program": "our DFT code", "known_error": "In our tests on 61 crystals, our DFT code and VASP agreed within 0.05 eV on a centre and 1 point on a share nine times in ten, but another choice of orbitals often changes a share by 10 to 60% of itself, and typically moves a centre by 0.1 eV, or by 0.3 for an early metal's d and 0.7 for a metal's p."}, "notes": ["Our DFT code projects the states on free atoms' orbitals, made orthogonal by Löwdin's method, and our own script averages over energy, so counts and shares are approximate.", "A shell's centre is the mean energy of the middle 80% of its filled states, over all its element's atoms, and its marks are the means around their 10% and 90% points. Its count includes its share of the bonds, so a formally empty shell has one too.", "Energies are from the Fermi level, and states are counted down to −12 eV, or −17 for Sn 5s, Sn 5p, Sb 5s and Sb 5p. A shell may have gaps between its marks, so its centre is a mean and needn't be a level. Weight in a distant band can pull a mark far out, and the centre too.", "Densities of states are of both spins, and are converged to about 5%, except beside narrow peaks and in dips. Those at the Fermi level are averaged over about 0.1 eV, so beside a steep edge they take in its tail.", "The rest of the states lies in shells that aren't named, such as most elements' outer s, or in no orbital, as between the atoms. Most metals' empty p shells aren't projected on, so their neighbours' counts and shares take in part of that weight.", "These states are calculated without spin–orbit coupling, which would split Sb 5p and Sn 5p."], "structure": {"cell": {"a": 7.209}, "sites": [["Cu", "16e", 0.6251, 0.6251, 0.6251], ["Sn", "4a", 0, 0, 0], ["Sb", "4c", 0.25, 0.25, 0.25]], "relaxed_in": "r²SCAN", "starting_structure": "a calculated one from the Alexandria database"}, "values": {"filled_shells": {"Cu 3d": {"electrons_per_atom": 9.8, "centre_eV": -3.22, "lower_mark_eV": -4.5, "upper_mark_eV": -2.2}, "Sn 5s": {"electrons_per_atom": 1.7, "centre_eV": -6.97, "lower_mark_eV": -11.0, "upper_mark_eV": -1.5}, "Sn 5p": {"electrons_per_atom": 2.8, "centre_eV": -4.34, "lower_mark_eV": -9.2, "upper_mark_eV": -0.8}, "Sb 5s": {"electrons_per_atom": 1.8, "centre_eV": -9.16, "lower_mark_eV": -12.0, "upper_mark_eV": -2.1}, "Sb 5p": {"electrons_per_atom": 3.4, "centre_eV": -4.44, "lower_mark_eV": -8.3, "upper_mark_eV": -0.9}}, "states_at_the_fermi_level_per_eV_per_atom": 0.28, "mean_states_per_eV_per_atom_in_ranges_from_the_fermi_level": {"−1.5 to 0 eV": 0.33, "−0.3 to 0 eV": 0.27, "0 to 0.3 eV": 0.32, "0 to 1.5 eV": 0.31}, "shares_at_the_fermi_level_percent": {"Sn 5p": 23, "Sb 5p": 22, "Cu 3d": 19, "Sn 5s": 6, "Sb 5s": 4, "the rest": 26}, "states_at_the_fermi_level_per_eV_per_atom_of_its_element": {"Cu 3d": 0.079, "Sn 5s": 0.11, "Sn 5p": 0.38, "Sb 5s": 0.065, "Sb 5p": 0.37}}, "ground_state": {"method": "r²SCAN", "program": "our DFT code", "energy_above_hull_meV_per_atom": 167, "magnetic_order": "none"}, "notes_on_the_results": {"notes": ["Within 1.5 eV of the Fermi level the density of states, per eV and atom and averaged over about 0.1 eV, is highest (0.56) at the lower end of that range. Within 1.5 eV of the Fermi level it is lowest (0.22) at −0.90 eV."]}, "run_times": {"this_property": ["Our DFT code, r²SCAN single point with density of states (6 atoms, 9×9×9 k-mesh, 16×16×16 k-mesh for the density of states): 54 s on 4 vCPUs (Intel Xeon)."]}}